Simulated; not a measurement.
{"formula": "Sc2TaPd9", "space_group": "P4/mmm", "property": "Bader charges", "method": {"name": "r²SCAN, with Bader's analysis of the density", "program": "our DFT code", "known_error": "In our tests on over 100 crystals, our DFT code's and VASP's mean charges of an element differed by 0.01 e in the median, and by about 0.3 e at most, in perchlorates, where our DFT code's match a calculation with all the electrons."}, "notes": ["Sites are numbered by element in the order of the structure's list, and are given only where an element's atoms differ by 0.05 e or more.", "A Bader charge is not an oxidation state: in a salt it's usually smaller, and in an alloy it also counts how the atoms share the space.", "Our own script averages the atoms' charges, and gives any maximum of the density on a bond between two like atoms of a non-metal or metalloid to those atoms.", "Electrons between the atoms, as in an electride, count as an atom's unless the density has a maximum there.", "The values leave out spin–orbit coupling."], "structure": {"cell": {"a": 3.953, "c": 11.902}, "sites": [["Sc", "2g", 0, 0, 0.3377], ["Ta", "1a", 0, 0, 0], ["Pd", "1c", 0.5, 0.5, 0], ["Pd", "2e", 0, 0.5, 0.5], ["Pd", "2h", 0.5, 0.5, 0.3296], ["Pd", "4i", 0, 0.5, 0.1595]], "relaxed_in": "r²SCAN", "starting_structure": "a calculated one from the Alexandria database"}, "values": {"mean_charges_e": {"Sc": 1.66, "Ta": 1.62, "Pd": -0.55}, "charges_of_unlike_sites_e": {"Pd1": -0.47, "Pd2": -0.59, "Pd3": -0.59, "Pd4": -0.53}, "mean_basin_volumes_Å3": {"Sc": 9.9, "Ta": 12.8, "Pd": 17.0}}, "ground_state": {"method": "r²SCAN", "program": "our DFT code", "energy_above_hull_meV_per_atom": 0, "magnetic_order": "none"}, "run_times": {"this_property": ["Our DFT code, r²SCAN single point with Bader charges (12 atoms, 486 k-points): 35 s on 4 vCPUs (AMD EPYC)."]}}